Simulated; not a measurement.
{"title": "A matched pair for the selective deposition of HfO₂: HfCl₄, with Hacac as the inhibitor, on Cu(111) and on TiO₂", "precursor": "HfCl₄ [hafnium tetrachloride]", "inhibitor": "Hacac [acetylacetone (enol)]", "co-reactant": "H₂O [water]", "series": ["Selective deposition: HfCl₄ [hafnium tetrachloride], after each inhibitor, on two surfaces. The first is bare Cu(111), and the second is amorphous TiO₂ with 4.1 OH per nm²", "Selective deposition: HfCl₄ [hafnium tetrachloride], after Hacac [acetylacetone (enol)], on two surfaces. The first is bare Cu(111), and the second is each member in turn"], "method": "Plane-wave PAW DFT, on periodic slabs. Learned potentials quenched any glass and proposed the poses and paths, and r²SCAN+rVV10 refined the lowest, so it gives the structures, bond lengths and charges. The other functionals' energies are single points on those structures, with hybrids only where the slab has a gap. A lower pose or path may exist, and only a few sorts of first reaction were searched. On a layer those were up to three sorts at what is left of the surface, and one attack on the inhibitor.", "known_errors": "Such calculations failed our test of whether they predict a measured selectivity. A kinetic rule, which we fixed beforehand, turned their energies into a call of growth on one surface, on the other, or with no selectivity. It was right for 22 of 50 published cases (44%), where always saying “no selectivity” is right for 25. Of the 25 selective cases it got 6 and had 3 backwards, and it called 9 of the other 25 selective. Where all the functionals agreed it was right for 19 of 38. On 24 further cases it got 11, as does that same guess. This tests the slabs, the energies and that rule together, and says nothing of any one energy's accuracy. The simpler comparisons of rates that are given here weren't tested themselves, and neither they nor the methods' agreement should be read as a forecast of whether or where a film grows. Each surface is one small, ideal patch, which is taken to stay as it is. A rate is that of the most reactive site that was found, however scarce, so a face with few such sites can seem as reactive as one with many. Steps, grain boundaries, dirt, later reactions, the precursor's decomposition in the gas and the growth of nuclei are left out, so a ratio of first steps' rates isn't a film's selectivity. This method's transition states missed our check against measurements: r²SCAN+rVV10 put 18 of 19, mostly of small molecules on silicon and metals, lower against the gas than experiments do, and was off by 0.38 eV on average (76% of their mean size, or 3.7 decades in a rate at 250 °C), and rev-vdW-DF2 by 0.30 eV (59%). A second check judged r²SCAN+rVV10's mean errors by pass marks that we fixed beforehand. Its measurements are mostly of small molecules, and its desorptions mostly of weakly bound ones, near 200 K. The 55 free-energy barriers to desorption from metals were 22% off, mostly too high, which passes, but is no better than guessing one value for all (rev-vdW-DF2 was 30% off, mostly too low, and misses). Without Au and Ag r²SCAN+rVV10's error is 32%, which would miss. The 31 on bare oxides and graphite were 18% off, which passes (rev-vdW-DF2 was 29% off, and misses). The 20 prefactors of desorption were 1.5 decades off, mostly too high, which only just passes, but is no better than guessing one value for all. The 16 free-energy barriers to a first reaction on metals were 26% off, mostly too low, which misses (rev-vdW-DF2 was 26% off, mostly too low, and misses). The 14 free-energy barriers to a layer's decomposition on metals were 51% off, mostly too high, which misses, and is no better than guessing one value for all (rev-vdW-DF2 was 50% off, and misses). The worst was four times too high, in a perfect layer that left its fragments no free site, and 3 more layers gave no value. The 10 chances that a precursor reacts at a collision were 4.2 decades off, too high in 8, which misses, and is no better than guessing one value for all (rev-vdW-DF2 was 4.0 decades off, too high in 8, and misses). About half of those references are our estimates from the dose that saturates a face, whereas the calculation is for its best site. The 12 chances that H₂ or CH₄ reacts at a collision with a metal were 1.6 decades off, too high in 12, which passes (rev-vdW-DF2 was 1.0 decades off, too high in 10, and passes). The 43 full layers' densities were 27% off, which misses. On metals the outcome was right for 42 of 43 molecules that react on heating, and 18 of 27 that leave whole, which misses. Another 5 of its slowest cases hadn't ended. No rate was checked for a precursor of Mo, Ru or Hf, on a native oxide, or for any precursor on a layer.", "definitions": "Energies are electronic ones, in eV, with no zero-point term. A binding energy, a top and a reaction energy count from the surface and the molecule apart, and are negative where they lie lower. A reaction's top is its highest saddle, or what stands in for one, and its products may lie higher still. Its barrier is that top above the whole molecule's bound state, as it's given. No barrier was searched between that state and the gas or a path's start, so the desorption barrier is taken as the binding's size. A reaction's values are those of the site where its path was followed, and its product may lie lower at another. A table of the fastest reaction's rates takes each method's own fastest at each temperature. But on a layer each reaction's way in from the gas was followed too, and gives the top where it's the harder step. A layer's loss counts from the intact layer, with any co-reactant apart. It's that of one of the better-held molecules, so a weaker one may go sooner, and the last ones later. A method that has no value for it is given r²SCAN+rVV10's in the fates. Those and the uptakes are a freshly dosed layer's, before any co-reactant. A star marks what is bound to the surface, and ·H a molecule or ligand that has taken up a hydrogen.", "rates": {"about": "Rates are by transition-state theory, from each named method's energies on r²SCAN+rVV10's structures, with a value for each temperature. The spread is the range of the methods' logarithms. rev-vdW-DF2 and optB88-vdW are close kin, so their agreement shows little. Gases are ideal, with their translation, rigid rotation, symmetry number and spin. Calculated vibrations are r²SCAN+rVV10's harmonic ones, of the whole molecule and of the surface's light atoms that it engages. A small imaginary one counts as real, and any under 50 cm⁻¹ is raised to that. Vibrations from the clean face are r²SCAN+rVV10's harmonic ones for the same sort of state without the inhibitor, so they leave out any entropy that crowding takes. Estimated vibrations come from a rule of ours, which turns a gas's rigid motions into soft vibrations and is fitted to calculated ones, so their prefactors are only typical ones. On 919 calculated states, most of them outside that fit, it misses the free energy's thermal part by 12% on average (about 13-fold in a rate at 280 °C), and by far more with bulky ligands, so it's shifted to match a like calculated state where there is one. Every site is taken to cover 0.2 nm², to match the calculated one, to ignore its neighbours and to trap each molecule that strikes it while it's empty. Desorption follows from that by detailed balance. “At once” marks a constant over kT/h, about 10¹³ s⁻¹, where this theory fails and no spread is given. A reaction's rate is how fast an unreacted site is converted for good, if that were its only reaction. A product can fall back until its by-product leaves, or until a further step uses it up, which is assumed to take a second. Only the time that a site spends unreacted is counted, so a rate can exceed that step's. A reaction with no barrier, whose product lies below the bound molecule, is taken straight from the gas, with no wait as that molecule, so its rate is an upper limit. A layer's group that leaves as a molecule counts as lost only once it's in the gas. An H atom that splits off an arriving molecule on a metal is assumed not to return. The rate includes the wait for a molecule, so it can't exceed the collisions, and methods that all reach that limit may still differ on the barrier. Tunnelling, other conformers and a weakly bound molecule's free gliding are left out, so the spread isn't the whole error. These are single steps on an ideal face, and not rates of growth.", "celsius": [150, 250, 350], "pressures_Pa": {"precursor": 10, "inhibitor": 100, "co-reactant": 100}}, "surfaces": {"Cu(111)": {"is": "bare Cu(111)", "work_function_eV": {"r²SCAN+rVV10": 4.93}}, "TiO₂": {"is": "amorphous TiO₂ with 4.1 OH per nm²", "note": "This is one patch of 1.5 nm² of one glass, whose sites differ from each other and from other patches'. It has a hollow about 5 Å deep. In r²SCAN+rVV10 its three water molecules gain 1.35, 1.05 and 0.44 eV in turn, so the last is too weakly bound to stay even in moist air, and the second would probably desorb in a hot, dry reactor.", "slab's_band_edges_from_the_vacuum_eV": {"r²SCAN+rVV10": {"highest_filled": -7.82, "lowest_empty": -4.6}, "HSE06-D3(BJ)": {"highest_filled": -8.55, "lowest_empty": -4.15}}}}, "precursor_on_the_clean_surfaces": {"Cu(111)": {"cell": "0.88 nm², 64 atoms before the gas, 4×4 k-points and 510 eV", "whole_molecule": {"held_by": "4 bonds between its Hf and the face's Cu and 3 bonds between its Cl and the face's Cu", "shortest_distances_Å": {"its Hf to the face's Cu": 2.51, "its Cl to the face's Cu": 2.43}, "its_most_stretched_bond": "Hf–Cl, by 8%", "bader_charge_of_the_bound_molecule_e": -0.3, "binding_energy_eV": {"r²SCAN+rVV10": -1.24, "rev-vdW-DF2": -0.72, "optB88-vdW": -0.78, "spread": "0.52 eV (42%)"}, "vibrations": "calculated", "desorption": {"log10_prefactor_per_second_at_250_C": 16.5, "log10_rate_constant_per_second": {"r²SCAN+rVV10": [3.0, 5.6, 7.4], "rev-vdW-DF2": [9.2, 10.6, 11.6], "optB88-vdW": [8.5, 10.1, 11.1], "spread": [6.2, 5.0, 4.2]}}}, "fastest_reaction_by_r²SCAN+rVV10_at_250_C": {"equation": "HfCl₄ → HfCl₃* + Cl*", "doubts": ["Some of these results are doubtful; see the notes after them."], "sort": "scission of its Hf–Cl bond", "lengths_at_its_top_Å": {"Hf–Cl, parting": 2.95}, "bader_charge_of_the_gas's_atoms_at_its_end_e": -0.21, "barrier_eV": {"r²SCAN+rVV10": 0.13, "rev-vdW-DF2": 0.08, "optB88-vdW": 0.08, "spread": "0.05 eV (38%)"}, "top_eV": {"r²SCAN+rVV10": -1.11, "rev-vdW-DF2": -0.64, "optB88-vdW": -0.7, "spread": "0.47 eV (42%)"}, "reaction_energy_eV": {"r²SCAN+rVV10": -1.19, "rev-vdW-DF2": -0.71, "optB88-vdW": -0.77, "spread": "0.48 eV (40%)"}, "vibrations": "calculated", "log10_prefactor_per_second_at_250_C": 12.8, "notes_on_the_results": {"doubts": ["By r²SCAN+rVV10 at 250 °C its product mostly falls back, so its rate rests on the assumed further step, and would be higher if that is quicker, as when its parts move apart on the metal or one of them desorbs."]}}, "log10_rate_of_the_fastest_reaction_per_site_per_second": {"r²SCAN+rVV10": [0.0, -1.4, -3.1], "rev-vdW-DF2": [-4.6, -6.1, -7.0], "optB88-vdW": [-3.9, -5.5, -6.5], "spread": [4.6, 4.7, 3.9]}}, "TiO₂": {"cell": "1.46 nm², 117 atoms before the gas, 1×1 k-points and 540 eV", "whole_molecule": {"held_by": "2 bonds between its Hf and the face's O and 1 bond between its Cl and the face's Ti", "shortest_distances_Å": {"its Hf to the face's O": 2.14, "its Cl to the face's Ti": 2.54}, "its_most_stretched_bond": "Hf–Cl, by 15%", "bader_charge_of_the_bound_molecule_e": -0.06, "binding_energy_eV": {"r²SCAN+rVV10": -2.11, "rev-vdW-DF2": -1.74, "optB88-vdW": -1.96, "HSE06-D3(BJ)": -2.34, "ωB97M-V": -2.22, "spread": "0.60 eV (28%)"}, "vibrations": "calculated", "desorption": {"log10_prefactor_per_second_at_250_C": 17.7, "log10_rate_constant_per_second": {"r²SCAN+rVV10": [-6.1, -1.5, 1.5], "rev-vdW-DF2": [-1.6, 2.1, 4.6], "optB88-vdW": [-4.2, 0.0, 2.8], "HSE06-D3(BJ)": [-8.8, -3.7, -0.3], "ωB97M-V": [-7.3, -2.5, 0.7], "spread": [7.2, 5.8, 4.9]}}}, "fastest_reaction_by_r²SCAN+rVV10_at_250_C": {"equation": "O–H* + HfCl₄ → O–HfCl₃* + HCl", "sort": "exchange of its Cl with the face's O–H", "lengths_at_its_top_Å": {"O–H, parting": 1.42, "H–Cl, forming": 1.43, "Hf–O, forming": 2.1}, "barrier_eV": {"r²SCAN+rVV10": 0.64, "rev-vdW-DF2": 0.56, "optB88-vdW": 0.57, "HSE06-D3(BJ)": 0.67, "ωB97M-V": 0.78, "spread": "0.22 eV (34%)"}, "top_eV": {"r²SCAN+rVV10": -1.47, "rev-vdW-DF2": -1.17, "optB88-vdW": -1.38, "HSE06-D3(BJ)": -1.67, "ωB97M-V": -1.44, "spread": "0.50 eV (34%)"}, "reaction_energy_with_the_by_product_in_the_gas_eV": {"r²SCAN+rVV10": -1.1, "rev-vdW-DF2": -0.93, "optB88-vdW": -1.07, "HSE06-D3(BJ)": -1.35, "ωB97M-V": -1.19, "spread": "0.42 eV (38%)"}, "desorption_barrier_of_the_by_product_eV": {"r²SCAN+rVV10": 0.54, "rev-vdW-DF2": 0.43, "optB88-vdW": 0.53, "HSE06-D3(BJ)": 0.5, "ωB97M-V": 0.54, "spread": "0.11 eV (20%)"}, "vibrations": "calculated and estimated", "log10_prefactor_per_second_at_250_C": 13.0}, "log10_rate_of_the_fastest_reaction_per_site_per_second": {"r²SCAN+rVV10": [4.1, 4.1, 4.1], "rev-vdW-DF2": [4.2, 4.1, 4.1], "optB88-vdW": [4.2, 4.1, 4.1], "HSE06-D3(BJ)": [4.1, 4.1, 4.1], "ωB97M-V": [4.1, 4.1, 4.1], "spread": [0.1, 0.0, 0.0]}, "other_reactions": [{"equation": "HfCl₄ → HfCl₃* + Cl*", "r²SCAN+rVV10": {"reaction_energy_eV": -1.79}, "notes_on_the_results": {"doubts": ["At 250 °C its product mostly falls back."]}}]}}, "inhibitor_on_the_clean_surfaces": {"Cu(111)": {"cell": "0.88 nm², 64 atoms before the gas, 4×4 k-points and 540 eV", "whole_molecule": {"held_by": "no bond or hydrogen bond, going by distances", "shortest_distances_Å": {"its O to the face's Cu": 2.33}, "bader_charge_of_the_bound_molecule_e": -0.06, "binding_energy_eV": {"r²SCAN+rVV10": -0.81, "rev-vdW-DF2": -0.54, "optB88-vdW": -0.69, "spread": "0.27 eV (33%)"}, "vibrations": "calculated", "desorption": {"log10_prefactor_per_second_at_250_C": 16.5, "log10_rate_constant_per_second": {"r²SCAN+rVV10": [7.9, 9.5, 10.6], "rev-vdW-DF2": [11.1, 12.2, 12.8], "optB88-vdW": [9.3, 10.7, 11.6], "spread": [2.7, 2.2]}}}, "fastest_reaction_by_r²SCAN+rVV10_at_250_C": {"equation": "Hacac → acac* + H*, by O–H scission", "doubts": ["Some of these results are doubtful; see the notes after them."], "sort": "scission of its O–H bond", "lengths_at_its_top_Å": {"O–H, parting": 1.39}, "bader_charge_of_the_gas's_atoms_at_its_end_e": -1.04, "barrier_eV": {"r²SCAN+rVV10": 1.0, "rev-vdW-DF2": 1.08, "optB88-vdW": 1.11, "spread": "0.11 eV (11%)"}, "top_eV": {"r²SCAN+rVV10": 0.19, "rev-vdW-DF2": 0.54, "optB88-vdW": 0.42, "spread": "0.35 eV (184%)"}, "reaction_energy_eV": {"r²SCAN+rVV10": -1.01, "rev-vdW-DF2": -0.4, "optB88-vdW": -0.54, "spread": "0.61 eV (60%)"}, "vibrations": "calculated", "log10_prefactor_per_second_at_250_C": 12.7, "notes_on_the_results": {"doubts": ["By r²SCAN+rVV10 at 250 °C its H could return within a second, so its rate holds only if that H is carried off.", "Its reaction energy is that of a lower form of the product, to which no way was calculated."]}}, "other_reactions": [{"equation": "Hacac → C₅H₇O₂* + H*, by C–H scission", "r²SCAN+rVV10": {"reaction_energy_eV": -0.78}}]}, "TiO₂": {"cell": "1.46 nm², 117 atoms before the gas, 1×1 k-points and 540 eV", "whole_molecule": {"held_by": "2 bonds between its O and the face's Ti and 1 hydrogen bond between its H and the face's O", "shortest_distances_Å": {"its O to the face's Ti": 2.09, "its H to the face's O": 1.4}, "its_most_stretched_bond": "O–H, by 3%", "bader_charge_of_the_bound_molecule_e": 0.04, "binding_energy_eV": {"r²SCAN+rVV10": -1.24, "rev-vdW-DF2": -0.96, "optB88-vdW": -1.19, "HSE06-D3(BJ)": -1.18, "ωB97M-V": -1.22, "spread": "0.28 eV (23%)"}, "vibrations": "calculated", "desorption": {"log10_prefactor_per_second_at_250_C": 18.5, "log10_rate_constant_per_second": {"r²SCAN+rVV10": [4.7, 7.4, 9.1], "rev-vdW-DF2": [8.1, 10.1, 11.4], "optB88-vdW": [5.3, 7.9, 9.5], "HSE06-D3(BJ)": [5.5, 8.0, 9.7], "ωB97M-V": [4.9, 7.5, 9.3], "spread": [3.4, 2.7, 2.3]}}}, "fastest_reaction_by_r²SCAN+rVV10_at_250_C": {"equation": "OH* + Hacac → acac* + H₂O", "doubts": ["Some of these results are doubtful; see the notes after them."], "sort": "condensation of its O–H with the face's O–H group", "lengths_at_its_top_Å": {"O–H, parting": 1.11, "H–O, forming": 1.31, "Ti–O, forming": 2.32}, "barrier_eV": {"r²SCAN+rVV10": 0.0, "rev-vdW-DF2": 0.01, "optB88-vdW": 0.01, "HSE06-D3(BJ)": 0.01, "ωB97M-V": 0.03, "spread": "0.03 eV"}, "top_eV": {"r²SCAN+rVV10": -1.24, "rev-vdW-DF2": -0.95, "optB88-vdW": -1.18, "HSE06-D3(BJ)": -1.16, "ωB97M-V": -1.19, "spread": "0.29 eV (23%)"}, "reaction_energy_with_the_by_product_in_the_gas_eV": {"r²SCAN+rVV10": -0.07, "rev-vdW-DF2": 0.06, "optB88-vdW": -0.11, "HSE06-D3(BJ)": -0.06, "ωB97M-V": -0.01, "spread": "0.17 eV"}, "desorption_barrier_of_the_by_product_eV": {"r²SCAN+rVV10": 1.3, "rev-vdW-DF2": 1.12, "optB88-vdW": 1.19, "HSE06-D3(BJ)": 1.22, "ωB97M-V": 1.31, "spread": "0.19 eV (15%)"}, "vibrations": "calculated and estimated", "log10_prefactor_per_second_at_250_C": 12.9, "notes_on_the_results": {"doubts": ["Its rate has the by-product leave before the product takes its settled form. If the two go together, the reaction may last more readily than its rate says, by up to 1.6 decades in r²SCAN+rVV10 at 250 °C."]}}, "other_reactions": [{"equation": "Hacac → acac* + H*, by O–H scission", "r²SCAN+rVV10": {"reaction_energy_eV": -1.39}, "notes_on_the_results": {"doubts": ["No barrier was found.", "At 250 °C its product mostly falls back."]}}]}}, "inhibitor_layers": {"Cu(111)": {"form": "a layer of C₅H₇O₂ from Hacac, held by O–Cu bonds (Hacac → C₅H₇O₂* + ½ H₂)", "molecules_in_the_cell": 4, "molecules_per_nm2": 2.7, "height_Å": 4.5, "bonds_to_the_face": {"O–Cu": {"mean_Å": 2.13}}, "share_of_the_face_hidden_from_above": 0.86, "widest_opening_from_above_Å": 1.4, "widest_opening_with_one_missing_Å": 4.9, "energy_of_adding_the_first_eV": {"r²SCAN+rVV10": -0.77, "rev-vdW-DF2": -0.24, "optB88-vdW": -0.4, "spread": "0.53 eV (69%)"}, "loss_by_H₂O": {"equation": "C₅H₇O₂* + H₂O → Hacac + OH*", "doubts": ["An estimate of a top's vibrations is raised by 0.13 eV at 500 K, which is the median excess of the calculated ones in like losses.", "Some of these results are doubtful; see the notes after them."], "top_eV": {"r²SCAN+rVV10": -0.08, "rev-vdW-DF2": -0.04, "optB88-vdW": -0.05, "spread": "0.04 eV"}, "reaction_energy_with_the_by_product_in_the_gas_eV": {"r²SCAN+rVV10": 0.63, "rev-vdW-DF2": 0.44, "optB88-vdW": 0.67, "spread": "0.23 eV (37%)"}, "vibrations": "calculated and estimated", "log10_rate_per_molecule_per_second": {"r²SCAN+rVV10": [-0.1, 1.2, 2.0], "rev-vdW-DF2": [1.9, 2.4, 2.6], "optB88-vdW": [-0.7, 0.8, 1.7], "spread": [2.6, 1.6, 0.9]}, "notes_on_the_results": {"doubts": ["A constrained structure stands in for its transition state, so its rate is rough.", "This is of H₂O's binding. The face has rearranged under the bound molecule, in that 2 of its Cu–O bonds parted. The binding includes that, and no barrier to it was searched for."]}}}, "TiO₂": {"form": "a layer of C₅H₇O₂ from Hacac, held by O–Ti bonds, in place of some of the face's OH (Hacac + OH* → C₅H₇O₂* + H₂O)", "doubts": ["Some of these results are doubtful; see the notes after them."], "molecules_in_the_cell": 3, "molecules_per_nm2": 2.0, "height_Å": 3.3, "bonds_to_the_face": {"O–Ti": {"for_each_molecule": 2.0, "mean_Å": 2.01}}, "share_of_the_face_hidden_from_above": 0.64, "widest_opening_from_above_Å": 4.3, "widest_opening_with_one_missing_Å": 6.5, "face's_protons_left_in_the_cell": {"O–H": 3}, "energy_of_adding_the_first_eV": {"r²SCAN+rVV10": -1.05, "rev-vdW-DF2": -0.87, "optB88-vdW": -1.04, "HSE06-D3(BJ)": -1.08, "ωB97M-V": -1.09, "spread": "0.22 eV (21%)"}, "loss_by_heat": {"equation": "C₅H₇O₂* + H* → Hacac", "doubts": ["Some of these results are doubtful; see the notes after them."], "top_eV": {"rev-vdW-DF2": 0.4, "optB88-vdW": 0.34, "HSE06-D3(BJ)": 0.39, "ωB97M-V": 0.49}, "note": "In r²SCAN+rVV10 its top is crossed far faster than this, and the rate is set by the escape of what leaves.", "reaction_energy_with_the_by_product_adsorbed_eV": {"rev-vdW-DF2": 0.27, "optB88-vdW": 0.2, "HSE06-D3(BJ)": 0.27, "ωB97M-V": 0.29}, "reaction_energy_with_the_by_product_in_the_gas_eV": {"r²SCAN+rVV10": 1.89, "rev-vdW-DF2": 1.53, "optB88-vdW": 1.81, "HSE06-D3(BJ)": 1.9, "ωB97M-V": 2.01, "spread": "0.48 eV (25%)"}, "vibrations": "calculated", "log10_rate_per_molecule_per_second": {"r²SCAN+rVV10": [-2.7, 1.3, 4.1], "rev-vdW-DF2": [1.6, 4.8, 7.0], "optB88-vdW": [-1.7, 2.1, 4.7], "HSE06-D3(BJ)": [-2.9, 1.2, 4.0], "ωB97M-V": [-4.1, 0.2, 3.1], "spread": [5.7, 4.6, 3.9]}, "notes_on_the_results": {"doubts": ["A stretch of its way has no located saddle, and a higher one may lie there.", "The layer is crowded, in that its weakest molecule gains 1.0 eV less than a lone one in r²SCAN+rVV10. Any one molecule's loss can relieve that, so a fast loss may only thin the layer."]}}, "loss_by_H₂O": {"equation": "C₅H₇O₂* + H₂O → Hacac + OH*", "doubts": ["Some of these results are doubtful; see the notes after them."], "top_eV": {"rev-vdW-DF2": 0.06, "optB88-vdW": -0.02, "HSE06-D3(BJ)": 0.05, "ωB97M-V": 0.06}, "reaction_energy_with_the_by_product_in_the_gas_eV": {"rev-vdW-DF2": 0.66, "optB88-vdW": 0.88, "HSE06-D3(BJ)": 0.85, "ωB97M-V": 0.9}, "vibrations": "calculated", "log10_rate_per_molecule_per_second": {"r²SCAN+rVV10": [-1.2, 0.4, 1.1], "rev-vdW-DF2": [0.6], "optB88-vdW": [-2.0, -0.1], "HSE06-D3(BJ)": [-1.6, 0.1], "ωB97M-V": [-2.1, -0.3, 0.6]}, "notes_on_the_results": {"doubts": ["The layer is crowded, in that its weakest molecule gains 1.0 eV less than a lone one in r²SCAN+rVV10. Any one molecule's loss can relieve that, so a fast loss may only thin the layer."]}}, "notes_on_the_results": {"doubts": ["Its first molecule's energy is -1.05 eV in r²SCAN+rVV10, where the separate calculation of its reactions on the clean face gave -0.50, at another site or in another pose or cell."]}}}, "precursor_on_a_full_layer": {"Cu(111)": {"cell": "1.48 nm², with 164 atoms in the slab and its layer, 2×2 k-points and a cutoff of 540 eV", "doubts": ["Some of these results are doubtful; see the notes after them."], "not_searched": ["No further reaction was searched, since in the learned potential the precursor reacts freely with the face itself."], "whole_molecule": {"held_by": "bonding of its Hf to an inhibitor's O, bonding of its Cl to the face's Cu and bonding of its Hf to the face's Cu", "shortest_distances_Å": {"its Cl to the face's Cu": 2.37, "its Hf to an inhibitor's O": 2.07}, "height_of_its_Hf_above_the_undisturbed_layer's_highest_heavy_atom_Å": -0.9, "bader_charge_of_the_bound_molecule_e": -0.14, "binding_energy_eV": {"r²SCAN+rVV10": -2.15, "rev-vdW-DF2": -1.73, "optB88-vdW": -1.86, "spread": "0.42 eV (20%)"}, "vibrations": "estimated", "desorption": {"log10_prefactor_per_second_at_250_C": 16.8, "log10_rate_constant_per_second": {"r²SCAN+rVV10": [-8.1, -3.3, -0.1], "rev-vdW-DF2": [-3.1, 0.7, 3.3], "optB88-vdW": [-4.5, -0.4, 2.3], "spread": [5.0, 4.0, 3.4]}}}, "fastest_reaction_by_r²SCAN+rVV10_at_250_C": {"equation": "HfCl₄ → HfCl₃* + Cl*", "doubts": ["Some of these results are doubtful; see the notes after them."], "sort": "scission of its Hf–Cl bond", "lengths_at_its_top_Å": {"Hf–Cl, parting": 3.21}, "barrier_eV": {"r²SCAN+rVV10": 0.17, "rev-vdW-DF2": 0.21, "optB88-vdW": 0.23, "spread": "0.06 eV (35%)"}, "top_eV": {"r²SCAN+rVV10": -1.98, "rev-vdW-DF2": -1.52, "optB88-vdW": -1.63, "spread": "0.46 eV (23%)"}, "vibrations": "from the clean face and estimated", "log10_prefactor_per_second_at_250_C": 13.1, "notes_on_the_results": {"doubts": ["The search moved inhibitors by up to 4.4 Å across the face, and the energies include that. No barrier to those moves was calculated, so the layer may block more than this shows."]}}, "log10_rate_of_the_fastest_reaction_per_site_per_second": {"r²SCAN+rVV10": [4.2, 4.1, 4.1], "rev-vdW-DF2": [4.2, 4.1, 4.0], "optB88-vdW": [4.2, 4.1, 4.0], "spread": [0.0, 0.0, 0.1]}, "notes_on_the_results": {"doubts": ["The search moved inhibitors by up to 4.3 Å across the face, and the energies include that. No barrier to those moves was calculated, so the layer may block more than this shows."]}}, "TiO₂": {"note": "These take the layer as given, though r²SCAN+rVV10 doesn't show it to stay at 250 or 350 °C.", "cell": "1.46 nm², with 153 atoms in the slab and its layer, 1×1 k-points and a cutoff of 540 eV", "not_searched": ["The clean face's reaction HfCl₄ → HfCl₃* + Cl* wasn't searched here."], "whole_molecule": {"held_by": "bonding of its Hf to the face's O, bonding of its Hf to an inhibitor's O and hydrogen bonding of its Cl to the face's H", "shortest_distances_Å": {"its Cl to the face's H": 2.05, "its Hf to an inhibitor's O": 2.3, "its Hf to the face's O": 2.15}, "height_of_its_Hf_above_the_undisturbed_layer's_highest_heavy_atom_Å": -1.9, "bader_charge_of_the_bound_molecule_e": -0.11, "binding_energy_eV": {"r²SCAN+rVV10": -1.92, "rev-vdW-DF2": -1.61, "optB88-vdW": -1.92, "HSE06-D3(BJ)": -2.18, "ωB97M-V": -2.11, "spread": "0.57 eV (30%)"}, "vibrations": "estimated", "desorption": {"log10_prefactor_per_second_at_250_C": 18.4, "log10_rate_constant_per_second": {"r²SCAN+rVV10": [-4.1, 0.2, 3.1], "rev-vdW-DF2": [-0.3, 5.7], "optB88-vdW": [-4.1, 0.2, 3.1], "HSE06-D3(BJ)": [-7.1, -2.2, 1.1], "ωB97M-V": [-6.4, -1.6, 1.6]}}}, "fastest_reaction_by_r²SCAN+rVV10_at_250_C": {"equation": "O–H* + HfCl₄ → O–HfCl₃* + HCl", "sort": "exchange of its Cl with the face's O–H", "lengths_at_its_top_Å": {"O–H, parting": 1.08, "H–Cl, forming": 1.72, "Hf–O, forming": 2.21}, "barrier_eV": {"r²SCAN+rVV10": 0.78, "rev-vdW-DF2": 0.73, "optB88-vdW": 0.71, "HSE06-D3(BJ)": 0.74, "ωB97M-V": 0.87, "spread": "0.16 eV (21%)"}, "top_eV": {"r²SCAN+rVV10": -1.15, "rev-vdW-DF2": -0.88, "optB88-vdW": -1.21, "HSE06-D3(BJ)": -1.44, "ωB97M-V": -1.24, "spread": "0.56 eV (49%)"}, "reaction_energy_with_the_by_product_in_the_gas_eV": {"r²SCAN+rVV10": -0.99, "rev-vdW-DF2": -0.81, "optB88-vdW": -1.05, "HSE06-D3(BJ)": -1.29, "ωB97M-V": -1.19, "spread": "0.48 eV (48%)"}, "desorption_barrier_of_the_by_product_eV": {"r²SCAN+rVV10": 0.45, "rev-vdW-DF2": 0.4, "optB88-vdW": 0.49, "HSE06-D3(BJ)": 0.47, "ωB97M-V": 0.41, "spread": "0.09 eV (20%)"}, "vibrations": "calculated and estimated", "log10_prefactor_per_second_at_250_C": 13.1}, "log10_rate_of_the_fastest_reaction_per_site_per_second": {"r²SCAN+rVV10": [3.7, 4.1, 4.1], "rev-vdW-DF2": [4.0, 4.1, 4.1], "optB88-vdW": [4.1, 4.1, 4.1], "HSE06-D3(BJ)": [4.0, 4.1, 4.1], "ωB97M-V": [2.8, 4.0, 4.1], "spread": [1.3, 0.1, 0.0]}, "other_reactions": [{"equation": "[C₅H₇O₂]* + HfCl₄ → Cl* + [C₅H₇O₂]HfCl₃*, where the inhibitor's group is in square brackets", "doubts": ["Its way in between the inhibitors wasn't followed all the way from the gas, and may have a higher point."], "notes_on_the_results": {"doubts": ["At 250 °C its product mostly falls back."]}}]}}, "precursor_on_a_layer_with_one_molecule_missing": {"Cu(111)": {"cell": "1.48 nm², with 150 atoms in the slab and its layer, 2×2 k-points and a cutoff of 540 eV", "doubts": ["Some of these results are doubtful; see the notes after them."], "not_searched": ["No further reaction was searched, since in the learned potential the precursor reacts freely with the face itself."], "whole_molecule": {"held_by": "bonding of its Hf to an inhibitor's O, bonding of its Cl to the face's Cu and bonding of its Hf to the face's Cu", "shortest_distances_Å": {"its Cl to the face's Cu": 2.37, "its Hf to an inhibitor's O": 2.08}, "height_of_its_Hf_above_the_undisturbed_layer's_highest_heavy_atom_Å": -0.8, "bader_charge_of_the_bound_molecule_e": -0.12, "binding_energy_eV": {"r²SCAN+rVV10": -2.3, "rev-vdW-DF2": -1.89, "optB88-vdW": -2.0, "spread": "0.41 eV (18%)"}, "vibrations": "estimated", "desorption": {"log10_prefactor_per_second_at_250_C": 16.8, "log10_rate_constant_per_second": {"r²SCAN+rVV10": [-9.8, -4.7, -1.3], "rev-vdW-DF2": [-5.0, -0.8, 2.0], "optB88-vdW": [-6.2, -1.8, 1.2], "spread": [4.8, 3.9, 3.3]}}}, "fastest_reaction_by_r²SCAN+rVV10_at_250_C": {"equation": "HfCl₄ → HfCl₃* + Cl*", "doubts": ["Some of these results are doubtful; see the notes after them."], "sort": "scission of its Hf–Cl bond", "lengths_at_its_top_Å": {"Hf–Cl, parting": 3.02}, "barrier_eV": {"r²SCAN+rVV10": 0.96, "rev-vdW-DF2": 1.06, "optB88-vdW": 1.0, "spread": "0.10 eV (10%)"}, "top_eV": {"r²SCAN+rVV10": -1.34, "rev-vdW-DF2": -0.83, "optB88-vdW": -1.0, "spread": "0.51 eV (38%)"}, "reaction_energy_eV": {"r²SCAN+rVV10": -1.47, "rev-vdW-DF2": -0.92, "optB88-vdW": -1.07, "spread": "0.55 eV (37%)"}, "vibrations": "from the clean face and estimated", "log10_prefactor_per_second_at_250_C": 13.1, "notes_on_the_results": {"doubts": ["By r²SCAN+rVV10 at 250 °C its product mostly falls back, so its rate rests on the assumed further step, and would be higher if that is quicker, as when its parts move apart on the metal or one of them desorbs."]}}, "log10_rate_of_the_fastest_reaction_per_site_per_second": {"r²SCAN+rVV10": [-9.5, -7.5, -6.2], "rev-vdW-DF2": [-11.2, -8.9, -7.4], "optB88-vdW": [-10.8, -8.5, -7.0], "spread": [1.7, 1.4, 1.2]}, "notes_on_the_results": {"doubts": ["The search moved inhibitors by up to 4.4 Å across the face, and the energies include that. No barrier to those moves was calculated, so the layer may block more than this shows."]}}, "TiO₂": {"note": "These take the layer as given, though r²SCAN+rVV10 doesn't show it to stay at 250 or 350 °C.", "cell": "1.46 nm², with 141 atoms in the slab and its layer, 1×1 k-points and a cutoff of 540 eV", "not_searched": ["The clean face's reaction HfCl₄ → HfCl₃* + Cl* wasn't searched here."], "whole_molecule": {"held_by": "bonding of its Hf to the face's O, bonding of its Hf to an inhibitor's O and hydrogen bonding of its Cl to the face's H", "shortest_distances_Å": {"its Cl to the face's H": 2.22, "its Hf to an inhibitor's O": 2.3, "its Hf to the face's O": 2.19}, "height_of_its_Hf_above_the_undisturbed_layer's_highest_heavy_atom_Å": -1.9, "bader_charge_of_the_bound_molecule_e": -0.1, "binding_energy_eV": {"r²SCAN+rVV10": -1.69, "rev-vdW-DF2": -1.35, "optB88-vdW": -1.64, "HSE06-D3(BJ)": -1.96, "ωB97M-V": -1.9, "spread": "0.61 eV (36%)"}, "vibrations": "estimated", "desorption": {"log10_prefactor_per_second_at_250_C": 18.0, "log10_rate_constant_per_second": {"r²SCAN+rVV10": [-2.1, 1.7, 4.3], "rev-vdW-DF2": [1.9, 5.0, 7.1], "optB88-vdW": [-1.5, 2.2, 4.7], "HSE06-D3(BJ)": [-5.3, -0.8, 2.2], "ωB97M-V": [-4.6, -0.3, 2.7], "spread": [7.2, 5.8, 4.9]}}}, "fastest_reaction_by_r²SCAN+rVV10_at_250_C": {"equation": "O–H* + HfCl₄ → O–HfCl₃* + HCl", "sort": "exchange of its Cl with the face's O–H", "lengths_at_its_top_Å": {"O–H, parting": 1.13, "H–Cl, forming": 1.61, "Hf–O, forming": 2.34}, "barrier_eV": {"r²SCAN+rVV10": 0.77, "rev-vdW-DF2": 0.72, "optB88-vdW": 0.77, "HSE06-D3(BJ)": 0.85, "ωB97M-V": 0.96, "spread": "0.24 eV (31%)"}, "top_eV": {"r²SCAN+rVV10": -0.92, "rev-vdW-DF2": -0.63, "optB88-vdW": -0.87, "HSE06-D3(BJ)": -1.11, "ωB97M-V": -0.94, "spread": "0.48 eV (52%)"}, "reaction_energy_with_the_by_product_in_the_gas_eV": {"r²SCAN+rVV10": -1.01, "rev-vdW-DF2": -0.84, "optB88-vdW": -1.03, "HSE06-D3(BJ)": -1.28, "ωB97M-V": -1.14, "spread": "0.44 eV (44%)"}, "desorption_barrier_of_the_by_product_eV": {"r²SCAN+rVV10": 0.44, "rev-vdW-DF2": 0.36, "optB88-vdW": 0.43, "HSE06-D3(BJ)": 0.42, "ωB97M-V": 0.45, "spread": "0.09 eV (20%)"}, "vibrations": "calculated and estimated", "log10_prefactor_per_second_at_250_C": 13.1}, "log10_rate_of_the_fastest_reaction_per_site_per_second": {"r²SCAN+rVV10": [4.1, 4.1], "rev-vdW-DF2": [4.0, 4.1, 3.9], "optB88-vdW": [4.1, 4.1], "HSE06-D3(BJ)": [3.1, 4.1, 4.1], "ωB97M-V": [1.8, 3.7, 4.1]}, "notes_on_the_results": {"doubts": ["The precursor binds less strongly here than on the full layer. That layer's pose was tried here too, less the missing molecule, and did worse than there."]}}}, "comparison": {"about": "These are calculated steps on ideal slabs, and no forecast of whether or where a film grows, even where the methods agree. A rule that we built on such steps called 22 of 50 published cases of selective deposition rightly (44%), where always saying “no selectivity” gets 25. What follows comes from the same states as the rates above. The precursor's uptake is how often an empty site gains it for at least a second. Where the bound molecule stays that long, every collision is assumed to count, less any that a calculated saddle before that state turns back. Otherwise it's the collisions times the chance of its likeliest reaction that leaves its central atom there. It has a range where a product can fall back or carry that atom off, or where the whole molecule, if it ignored its neighbours, would fill most sites but leaves within a second, as the further step that uses that state up takes a second or no time. Where r²SCAN+rVV10 has a by-product leave within that second, its calculated exit is the further step, and gives no range. By our own criterion the inhibitor stays where a lone molecule takes the layer's form within 100 s at 100 Pa, and then can't return to the gas within a second. A form that loses an H to a metal, or an acidic one to a bare metallic nitride's N or a metal's adsorbed O (whose hop to the metal is assumed), stays instead unless it's over 0.2 eV uphill in free energy, with that H adsorbed or gone as H₂ at 0.1 Pa, and always where we lack the H's energy. The layer is then taken to be complete, unless heat removes one of its molecules, or takes one over the top of a scission on a metal (other than a β hydrogen's), within a second, which may only thin it, and the precursor then has no rate. Nor has it where a form that wouldn't last crosses such a top, or loses one of two fragments other than H, sooner than it returns to the gas. Otherwise, where no form stays the surface is taken to be clean, though a few molecules may still break there, and where only another form does, whose layer wasn't calculated, the precursor has no rate. A layer is full by our own cut-off on what a further molecule gains, and a missing molecule's site is as it was before the inhibitor came. Further bonds, cross-links and reactions of a molecule's leftover ligands are left out, and only a few sorts of loss were searched. A form that has given off a by-product is assumed not to return, though on a hydroxylated oxide it might, by taking a neighbouring OH's proton.", "the_inhibitor's_fate": {"Cu(111)": {"note": "These leave out its decomposition, which has no calculated rate.", "r²SCAN+rVV10": ["stays unless it decomposes", "stays unless it decomposes", "stays unless it decomposes"], "rev-vdW-DF2": ["doesn't stay", "doesn't stay", "doesn't stay"], "optB88-vdW": ["reacts too slowly to stay", "stays only if its by-product can't return", "doesn't stay"]}, "TiO₂": {"rev-vdW-DF2": ["thins or decomposes", "thins or decomposes", "thins or decomposes"], "optB88-vdW": ["stays", "thins or decomposes", "thins or decomposes"], "ωB97M-V": ["stays", "thins or decomposes", "thins or decomposes"]}}, "log10_of_the_precursor's_uptake_on_Cu(111)_over_that_on_TiO₂": {"without the inhibitor": {"r²SCAN+rVV10": ["-3.0 to 0.0", "-5.5 to 0.0", "-7.2 to 0.0"], "rev-vdW-DF2": ["-8.8 to 0.0", "-10.2 to 0.0", "-11.1 to -0.1"], "optB88-vdW": ["-8.1 to 0.0", "-9.6 to 0.0", "-10.6 to 0.0"], "spread": [5.8, 4.7, 3.9]}}, "at_250_C": {"without the inhibitor": "By r²SCAN+rVV10, on Cu(111) the precursor is taken up by reacting (HfCl₄ → HfCl₃* + Cl*), at about 10^-1 s⁻¹, or at about 10^4 s⁻¹ if that product, which can fall back, is used up at once. On TiO₂ the precursor binds by 2.1 eV and stays, and is assumed to be taken up at every collision, which is an upper limit, as any barrier on its way in is left out. Its calculated uptake is left undecided between the two by all 3 methods."}}}